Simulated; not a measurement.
{"formula": "Ba2Sn", "space_group": "Fm-3m", "property": "Bader charges", "method": {"name": "r²SCAN, with Bader's analysis of the density", "program": "our DFT code", "known_error": "In our tests on over 100 crystals, our DFT code's and VASP's mean charges of an element differed by 0.01 e in the median, and by about 0.3 e at most, in perchlorates, where our DFT code's match a calculation with all the electrons."}, "notes": ["A Bader charge is not an oxidation state: in a salt it's usually smaller, and in an alloy it also counts how the atoms share the space.", "Our own script averages the atoms' charges, and gives any maximum of the density on a bond between two like atoms of a non-metal or metalloid to those atoms.", "The values leave out spin–orbit coupling."], "caution": "The crystal's structure or ground state is in some doubt; see the notes after the results.", "structure": {"cell": {"a": 8.425}, "sites": [["Ba", "8c", 0.25, 0.25, 0.25], ["Sn", "4a", 0, 0, 0]], "relaxed_in": "r²SCAN", "starting_structure": "a calculated one from the Alexandria database"}, "values": {"mean_charges_e": {"Ba": 1.17, "Sn": -2.33}, "mean_basin_volumes_Å3": {"Ba": 37.3, "Sn": 74.9}}, "ground_state": {"method": "r²SCAN", "program": "our DFT code", "energy_above_hull_meV_per_atom": 44, "magnetic_order": "none"}, "notes_on_the_results": {"notes": ["The remaining notes are on the crystal's structure and ground state.", "The crystal lies 44 meV per atom above another structure of this formula, one from the Materials Project in space group Pnma.", "In r²SCAN, a gap as narrow as this crystal's is often half the real one, or less."]}, "run_times": {"this_property": ["Our DFT code, r²SCAN single point with Bader charges (3 atoms, 7×7×7 k-mesh): 5 s on 4 vCPUs (AMD EPYC)."]}}